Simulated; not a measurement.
{"formula": "Na2BiInS4", "space_group": "P2/m", "property": "spin–orbit splittings at the band edges", "method": {"name": "r²SCAN with spin–orbit coupling", "program": "dft", "known_error": "In our tests on 11 semiconductors with no atom heavier than tellurium, r²SCAN's split-off energies were typically 5% under the measured ones (in Carrier and Wei, arXiv:cond-mat/0403409), while its gaps are usually too narrow, and its spin splittings have had only one test against measurement (Sakano et al., arXiv:1205.3005)."}, "notes": ["The bands, and so the gap, were made self-consistent with spin–orbit coupling, with no atom moved.", "The crystal has an inversion, which with time reversal keeps every level twofold, so no band's spins are split.", "Coordinates of k are in the reciprocal axes of the conventional cell."], "caution": "The crystal's structure or ground state is in some doubt; see the notes after the results.", "values": {"r²SCAN_gap_without_the_coupling_eV": 1.54, "r²SCAN_gap_with_the_coupling_eV": 1.51, "valence_top_at": "near k = (0.5, 0.13, 0.01)", "conduction_bottom_at": "Γ", "valence_spin_splitting_meV": 0, "valence_spin_splitting_coefficient_α_eV_Å": 0, "conduction_spin_splitting_meV": 0, "conduction_spin_splitting_coefficient_α_eV_Å": 0}, "structure": {"cell": {"a": 6.843, "b": 3.931, "c": 7.07, "beta": 108.7}, "sites": [["Na", "1a", 0, 0, 0], ["Na", "1e", 0.5, 0.5, 0], ["Bi", "1f", 0, 0.5, 0.5], ["In", "1g", 0.5, 0, 0.5], ["S", "2m", 0.2602, 0, 0.7335], ["S", "2n", 0.2728, 0.5, 0.2759]], "relaxed_in": "r²SCAN", "starting_structure": "a calculated one from the Alexandria database"}, "ground_state": {"method": "r²SCAN", "program": "dft", "energy_above_hull_meV_per_atom": 18, "magnetic_order": "none"}, "notes_on_the_results": {"notes": ["Without the coupling, neither edge is a threefold level that lies clear of the other bands, so no split-off energy is given.", "The remaining notes are on the crystal's structure and ground state.", "Spin–orbit coupling narrows the gap in r²SCAN little, if at all. In our tests on such compounds of Pb, Bi or Po, that gap was typically 20 to 30% narrower than HSE06's, which may itself be too wide."]}, "run_times": {"this_property": ["r²SCAN+SOC single point with band energies (8 atoms, 54 k-points, with a search for the band edges over many further k-points): 11 s on 16 vCPUs (Intel Xeon)."]}}